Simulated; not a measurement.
{"formula": "Cu2Au", "space_group": "I4/mmm", "property": "relaxed structure and formation energy", "method": {"name": "r²SCAN", "program": "dft", "known_error": "On alloys and other crystals with few anions or none in our tests, it missed measured formation enthalpies by 0.05 eV per atom and volumes by 1.5% on average. Its competing phases and elements may have used any of our builds. Put on one zero, their energies agreed within 0.13 meV per atom in nine of ten, but about one magnetic run in fifty ended in another state."}, "notes": ["A learned potential took the relaxation's first steps, and DFT finished it. No distortion of lower symmetry was looked for, except any that an order of spins or orbitals brings, so the crystal may be unstable against one.", "The values with spin–orbit coupling rest on a further run, with no atom moved. All the others leave it out.", "The hull is built from a list of measured and predicted phases of these elements, in the same method. Most of those were relaxed by a learned potential and then loosely by DFT, which in a few left the potential's cell as it was.", "In our tests the cohesive energies of 22 transition metals missed by 0.4 eV per atom on average, and a compound carries its elements' errors in proportion.", "The states at the Fermi level are averaged over about 0.1 eV.", "The formation energy is relative to fcc Cu and fcc Au."], "values": {"formation_energy_eV_per_atom": -0.02, "energy_above_hull_meV_per_atom": 25, "cohesive_energy_eV_per_atom": 3.76, "band_gap_eV": 0.0, "states_at_fermi_level_per_eV_per_atom": 0.28, "unenhanced_sommerfeld_coefficient_mJ_per_K2_per_mol_of_atoms": 0.67, "density_g_per_cm3": 13.26, "volume_Å3_per_atom": 13.52, "magnetic_order": "none", "formation_energy_with_spin_orbit_eV_per_atom": -0.029, "band_gap_with_spin_orbit_eV": 0.0, "states_at_fermi_level_with_spin_orbit_per_eV_per_atom": 0.29, "dimensions_of_bonding": 3, "is_polar": false, "nearest_neighbours_Å": {"Cu–Cu": 2.5, "Cu–Au": 2.66}, "neighbours": {"Cu": "9 Cu (4 at 2.50, 1 at 3.05 and 4 at 3.08 Å) and 5 Au (4 at 2.66 and 1 at 2.75 Å)", "Au": "10 Cu (8 at 2.66 and 2 at 2.75 Å) and 4 Au at 3.08 Å"}, "lowest_mixture_of_other_formulas": [{"formula": "Cu3Au", "space_group": "Pm-3m", "share_of_atoms": 0.667, "formation_energy_eV_per_atom": -0.041, "structure_is_from": "the Materials Project"}, {"formula": "CuAu", "space_group": "P4/mmm", "share_of_atoms": 0.333, "formation_energy_eV_per_atom": -0.055, "structure_is_from": "the Materials Project"}], "energy_above_that_mixture_meV_per_atom": 25}, "structure": {"cell": {"a": 3.078, "c": 8.564}, "sites": [["Cu", "4e", 0, 0, 0.3217], ["Au", "2a", 0, 0, 0]], "relaxed_in": "r²SCAN", "before_relaxation": {"source": "a calculated one from the Alexandria database", "space_group": "I4/mmm", "cell": {"a": 3.139, "c": 8.57}, "sites": [["Cu", "4e", 0, 0, 0.3228], ["Au", "2a", 0, 0, 0]]}}, "notes_on_the_results": {"notes": ["Another structure of this formula, one from Alexandria in space group Cmcm, lies 18 meV per atom below the crystal. That structure has a formation energy of −0.039 eV per atom and 13.6 Å³ per atom, and is listed with 6 atoms in its primitive cell. On its own mesh of k-points, that structure's gap is zero in r²SCAN.", "No lower state came from starting with parallel spins."]}, "run_times": {"relaxation_and_ground_state": ["The learned potential PET-MAD, first guess at the structure, which DFT may not use (3 atoms): 10 s on 4 vCPUs (Intel Xeon).", "r²SCAN single point, 4 runs (3 atoms): from 5 s (243 k-points, spin-polarised) to 8 s (800 k-points, spin-polarised, light settings) on 4 vCPUs (Intel Xeon), summing to 24 s.", "r²SCAN relaxation (3 atoms, 864 k-points, 6 steps): 6 s on 4 vCPUs (Intel Xeon).", "r²SCAN relaxation (3 atoms, 5,400 k-points, 7 steps): 11 s on 16 vCPUs (Intel Xeon).", "r²SCAN single point with band energies (3 atoms, 1,125 k-points, bands at 460 k-points): 10 s on 4 vCPUs (Intel Xeon).", "r²SCAN single point with density of states (3 atoms, 4,000 k-points): 17 s on 4 vCPUs (Intel Xeon).", "r²SCAN+SOC single point with density of states (3 atoms, 4,000 k-points): 20 s on 16 vCPUs (Intel Xeon).", "Together these used 13 vCPU-minutes."]}}